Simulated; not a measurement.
{"film": "amorphous InGaZnO₄ (cooled at 3 K/ps)", "defect": "none", "method": "Plane-wave PAW DFT in VASP 6.6.1, with the potentials In_d, Ga_d_GW, Zn, O and H, at 450 eV, in a periodic amorphous cell of about 72 metal atoms, made self-consistent at the one k-point (¼, ¼, ¼). Each run begins with a rough one in PBEsol, which in a charged cell gives a BRMIX warning, as it starts from neutral atoms. Every run is a single point at a structure that r²SCAN relaxed in our DFT code, in a cell that a learned potential had quenched. The O K edge is the absorption of X-rays by one O's 1s electron, in the dipole approximation, as the mean of three polarisations. The cell is made self-consistent, without spin, with a whole 1s electron or half of one taken from that O and from the cell, in the meta-GGA r²SCAN or LAK. With that density held, the empty levels are found at four special k-points. A line's energy is its level, plus the cost in total energy of the whole hole in the same functional, plus one constant for each method, which puts crystalline ZnO's highest peak at 537.6 eV, the median of seven published spectra, which span 1.1 eV. Lines are Gaussians, 1 eV wide at half height, and there are no vibrations or excitations of a second electron. Everything is for 528 to 548 eV. The edge is where the cross-section first reaches 0.25 Mb, the mean energy is weighted by it, and a peak is a maximum that stands out by 3% of the highest. An initial-state shift is the depth of r²SCAN's 1s level with no hole, less the mean in the perfect cell. The O were drawn at random. In, Ga and Zn count as bonded to O within 2.65, 2.35 and 2.5 Å, and to H within 2.45, 2.2 and 2.25, and H to O within 1.3.", "film's_making": "The film is modelled by 8 cubic, periodic and stoichiometric cells of 168 atoms, with no surface and no hydrogen of their own. A learned potential cooled each from a melt, at 3 K/ps from 1,900 to 700 K, at no pressure. r²SCAN relaxed the cells to zero pressure, though a cube keeps a shear stress of about 1 GPa, and aged them: it put a vacancy (neutral, and +2) or a proton at each O, or a hydride beside each metal atom, relaxed, undid that and relaxed again, and kept any form that was over 0.04 eV lower with no O–O or metal–metal bond. A wider search can still find lower ones. A sputtered or ALD film isn't made so, and its structure may differ.", "known_errors": "At three sites in r²SCAN with a whole hole, a 3×3×3 mesh in place of the four k-points changed the cross-section by 1% on average, and moved the edge and peaks by at most 0.1 eV, though a faint peak can come or go. No larger cell was tried, and no second code has repeated a spectrum.", "lab_check": "Six measured peaks of crystalline β-Ga₂O₃, In₂O₃ and Mg(OH)₂ were compared with our nearest ones. On the scale that we had fixed beforehand, from the highest peaks of ZnO and MgO, r²SCAN's with a whole hole were 1.0 eV off on average, or 30% of the peaks' spacing, which misses our bar of 15%. That matched different peaks of MgO, so after seeing the spectra we set the scale here on ZnO alone. On it the miss is 0.5 eV (15%) with a whole hole in either functional, which is no fresh test. Half a hole does as well on the oxides, but gives no separate first peak in the hydroxide. The heights weren't checked, and we found no measured spectrum of a film like these or of a defect.", "summary_of": "O K edges", "density_g/cm³": 5.88, "cells": 8, "the edge of an O drawn at random, in eV": {"values": 64, "mean": {"r²SCAN, whole hole": 532.19, "r²SCAN, half a hole": 532.16, "LAK, whole hole": 532.14}, "standard_deviation": {"r²SCAN, whole hole": 0.51, "r²SCAN, half a hole": 0.58, "LAK, whole hole": 0.51}, "least": {"r²SCAN, whole hole": 530.99, "r²SCAN, half a hole": 531.06, "LAK, whole hole": 530.91}, "most": {"r²SCAN, whole hole": 533.5, "r²SCAN, half a hole": 533.64, "LAK, whole hole": 533.47}, "mean_by_the_atom's_neighbours,_or_for_a_hydroxyl's_H_by_its_O's": {"Ga2Zn (8 values)": {"r²SCAN, whole hole": 532.65, "r²SCAN, half a hole": 532.73, "LAK, whole hole": 532.6}, "GaZn2 (3 values)": {"r²SCAN, whole hole": 532.28, "r²SCAN, half a hole": 532.24, "LAK, whole hole": 532.21}, "GaZn3 (3 values)": {"r²SCAN, whole hole": 532.38, "r²SCAN, half a hole": 532.39, "LAK, whole hole": 532.27}, "In2Ga (5 values)": {"r²SCAN, whole hole": 531.78, "r²SCAN, half a hole": 531.68, "LAK, whole hole": 531.74}, "In2GaZn (5 values)": {"r²SCAN, whole hole": 532.16, "r²SCAN, half a hole": 532.11, "LAK, whole hole": 532.13}, "In2Zn2 (3 values)": {"r²SCAN, whole hole": 531.67, "r²SCAN, half a hole": 531.53, "LAK, whole hole": 531.61}, "In3Ga (3 values)": {"r²SCAN, whole hole": 532.11, "r²SCAN, half a hole": 531.95, "LAK, whole hole": 532.08}, "In3Zn (3 values)": {"r²SCAN, whole hole": 531.57, "r²SCAN, half a hole": 531.44, "LAK, whole hole": 531.52}, "InGa2 (7 values)": {"r²SCAN, whole hole": 532.4, "r²SCAN, half a hole": 532.4, "LAK, whole hole": 532.35}, "InGaZn (8 values)": {"r²SCAN, whole hole": 531.96, "r²SCAN, half a hole": 531.94, "LAK, whole hole": 531.92}, "InGaZn2 (4 values)": {"r²SCAN, whole hole": 532.44, "r²SCAN, half a hole": 532.37, "LAK, whole hole": 532.4}, "InZn3 (3 values)": {"r²SCAN, whole hole": 532.01, "r²SCAN, half a hole": 531.9, "LAK, whole hole": 531.91}}}, "the mean energy of an O drawn at random, in eV": {"values": 64, "mean": {"r²SCAN, whole hole": 538.54, "r²SCAN, half a hole": 538.85, "LAK, whole hole": 538.5}, "standard_deviation": {"r²SCAN, whole hole": 0.27, "r²SCAN, half a hole": 0.33, "LAK, whole hole": 0.27}, "least": {"r²SCAN, whole hole": 537.67, "r²SCAN, half a hole": 537.8, "LAK, whole hole": 537.64}, "most": {"r²SCAN, whole hole": 539.15, "r²SCAN, half a hole": 539.46, "LAK, whole hole": 539.11}, "mean_by_the_atom's_neighbours,_or_for_a_hydroxyl's_H_by_its_O's": {"Ga2Zn (8 values)": {"r²SCAN, whole hole": 538.78, "r²SCAN, half a hole": 539.22, "LAK, whole hole": 538.75}, "GaZn2 (3 values)": {"r²SCAN, whole hole": 538.79, "r²SCAN, half a hole": 539.11, "LAK, whole hole": 538.74}, "GaZn3 (3 values)": {"r²SCAN, whole hole": 538.44, "r²SCAN, half a hole": 538.8, "LAK, whole hole": 538.39}, "In2Ga (5 values)": {"r²SCAN, whole hole": 538.46, "r²SCAN, half a hole": 538.75, "LAK, whole hole": 538.43}, "In2GaZn (5 values)": {"r²SCAN, whole hole": 538.37, "r²SCAN, half a hole": 538.66, "LAK, whole hole": 538.35}, "In2Zn2 (3 values)": {"r²SCAN, whole hole": 538.33, "r²SCAN, half a hole": 538.52, "LAK, whole hole": 538.3}, "In3Ga (3 values)": {"r²SCAN, whole hole": 538.38, "r²SCAN, half a hole": 538.66, "LAK, whole hole": 538.39}, "In3Zn (3 values)": {"r²SCAN, whole hole": 538.22, "r²SCAN, half a hole": 538.33, "LAK, whole hole": 538.19}, "InGa2 (7 values)": {"r²SCAN, whole hole": 538.67, "r²SCAN, half a hole": 539.02, "LAK, whole hole": 538.63}, "InGaZn (8 values)": {"r²SCAN, whole hole": 538.55, "r²SCAN, half a hole": 538.86, "LAK, whole hole": 538.49}, "InGaZn2 (4 values)": {"r²SCAN, whole hole": 538.46, "r²SCAN, half a hole": 538.8, "LAK, whole hole": 538.42}, "InZn3 (3 values)": {"r²SCAN, whole hole": 538.51, "r²SCAN, half a hole": 538.74, "LAK, whole hole": 538.45}}}, "film's_spectrum,_as_the_mean_of_64_O": {"cross-section_in_Mb_at_every_0.5_eV_from_528_eV": {"r²SCAN, whole hole": "0.00 0.00 0.00 0.00 0.00 0.01 0.04 0.11 0.23 0.40 0.60 0.79 0.93 0.97 0.94 0.88 0.82 0.79 0.78 0.79 0.78 0.76 0.73 0.67 0.61 0.55 0.49 0.44 0.40 0.38 0.36 0.34 0.33 0.34 0.34 0.34 0.33 0.33 0.34 0.34 0.34", "r²SCAN, half a hole": "0.00 0.00 0.00 0.00 0.01 0.03 0.07 0.14 0.25 0.39 0.55 0.71 0.83 0.90 0.94 0.94 0.92 0.91 0.93 0.95 0.95 0.94 0.94 0.89 0.82 0.74 0.65 0.58 0.53 0.49 0.45 0.42 0.42 0.41 0.40 0.39 0.38 0.38 0.38 0.39 0.39", "LAK, whole hole": "0.00 0.00 0.00 0.00 0.00 0.02 0.05 0.12 0.24 0.42 0.61 0.80 0.92 0.95 0.91 0.85 0.80 0.76 0.75 0.75 0.75 0.72 0.69 0.64 0.58 0.52 0.47 0.43 0.39 0.37 0.35 0.33 0.33 0.33 0.34 0.33 0.32 0.32 0.33 0.33 0.34"}, "peaks_in_eV_(and_Mb)": {"r²SCAN, whole hole": "534.5 (0.97)", "r²SCAN, half a hole": "535.3 (0.94), 537.6 (0.95)", "LAK, whole hole": "534.4 (0.95)"}, "edge_eV": {"r²SCAN, whole hole": 532.08, "r²SCAN, half a hole": 532.0, "LAK, whole hole": 532.03}, "mean_energy_eV": {"r²SCAN, whole hole": 538.54, "r²SCAN, half a hole": 538.85, "LAK, whole hole": 538.5}}}